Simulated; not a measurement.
{"formula": "Cu2NiF9", "space_group": "C2", "property": "Bader charges", "method": {"name": "r²SCAN+U (U = 2.4 eV on Ni), with Bader's analysis of the density", "program": "our DFT code", "known_error": "In our tests on over 100 crystals, our DFT code's and VASP's mean charges of an element differed by 0.01 e in the median, and by about 0.3 e at most, in perchlorates, where our DFT code's match a calculation with all the electrons."}, "notes": ["A Bader charge is not an oxidation state: in a salt it's usually smaller, and in an alloy it also counts how the atoms share the space.", "Our own script averages the atoms' charges, and gives any maximum of the density on a bond between two like atoms of a non-metal or metalloid to those atoms.", "The remaining notes are on the crystal's structure and ground state.", "The crystal's structure is within 0.1 Å of space group P321.", "r²SCAN+U can choose the wrong magnetic order, or give one to a crystal that really has none.", "With a U, an order of the d orbitals can distort a crystal far more than it really does."], "caution": "The crystal's structure or ground state is in some doubt; see the notes after the results.", "structure": {"cell": {"a": 9.141, "b": 5.261, "c": 6.495, "beta": 90.28}, "sites": [["Cu", "4c", 0.1671, 0, 0.665], ["Ni", "2a", 0, 0.4992, 0], ["F", "2b", 0, 0.9777, 0.5], ["F", "4c", 0.0801, 0.2425, 0.8347], ["F", "4c", 0.0934, 0.7423, 0.8323], ["F", "4c", 0.1633, 0.5143, 0.1708], ["F", "4c", 0.2379, 0.2637, 0.5012]], "relaxed_in": "r²SCAN+U (U = 2.4 eV on Ni)", "starting_structure": "a calculated one, made by putting other elements into a structure from the Materials Project or the Crystallography Open Database and relaxing it with the learned potential PET-OMat"}, "values": {"mean_charges_e": {"Cu": 1.83, "Ni": 1.95, "F": -0.62}, "mean_basin_volumes_Å3": {"Cu": 6.8, "Ni": 6.9, "F": 14.0}}, "ground_state": {"method": "r²SCAN+U", "program": "our DFT code", "energy_above_hull_meV_per_atom": 58, "magnetic_order": "antiferromagnetic"}, "notes_on_the_results": {"notes": ["The basins leave out 6% of the cell, where the density is under 0.001 electrons per bohr³.", "The remaining notes are on the crystal's structure and ground state.", "The crystal's relaxation began in space group P321 with 12 atoms in the primitive cell, and didn't keep that symmetry.", "The crystal has moments on Cu, which has no U, and in our tests on such compounds the gap in r²SCAN+U was typically a third of HSE06's."]}, "run_times": {"this_property": ["Our DFT code, r²SCAN+U single point with Bader charges (24 atoms, 120 k-points, spin-polarised): 49 s on 16 vCPUs (AMD EPYC)."]}}